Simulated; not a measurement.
{"formula": "Ti12InSn3", "space_group": "Pmmm", "property": "orbital make-up of the electronic states", "method": {"name": "r²SCAN, with Löwdin's projections of the states", "program": "our DFT code", "known_error": "In our tests on 61 crystals, our DFT code and VASP agreed within 0.05 eV on a centre and 1 point on a share nine times in ten, but another choice of orbitals often changes a share by 10 to 60% of itself, and typically moves a centre by 0.1 eV, or by 0.3 for an early metal's d and 0.7 for a metal's p."}, "notes": ["Our DFT code projects the states on free atoms' orbitals, made orthogonal by Löwdin's method, and our own script averages over energy, so counts and shares are approximate.", "A shell's centre is the mean energy of the middle 80% of its filled states, over all its element's atoms, and its marks are the means around their 10% and 90% points. Its count includes its share of the bonds, so a formally empty shell has one too.", "Energies are from the Fermi level, and states are counted down to −17 eV. A shell may have gaps between its marks, so its centre is a mean and needn't be a level. Weight in a distant band can pull a mark far out, and the centre too.", "Densities of states are of both spins, and are converged to about 5%, except beside narrow peaks and in dips. Those at the Fermi level are averaged over about 0.1 eV, so beside a steep edge they take in its tail.", "The rest of the states lies in shells that aren't named, such as most elements' outer s, or in no orbital, as between the atoms. Most metals' empty p shells aren't projected on, so their neighbours' counts and shares take in part of that weight.", "These states are calculated without spin–orbit coupling, which would split In 5p and Sn 5p.", "The remaining notes are on the crystal's structure and ground state.", "r²SCAN can give a metal moments that are too large, or that the real one lacks, and can choose the wrong order."], "structure": {"cell": {"a": 5.273, "b": 5.274, "c": 10.546}, "sites": [["Ti", "2i", 0.2502, 0, 0], ["Ti", "2j", 0.25, 0, 0.5], ["Ti", "2r", 0, 0.5, 0.1253], ["Ti", "2r", 0, 0.5, 0.3751], ["Ti", "4v", 0.5, 0.2499, 0.2499], ["In", "1f", 0.5, 0.5, 0], ["Sn", "1h", 0.5, 0.5, 0.5], ["Sn", "2q", 0, 0, 0.2503]], "relaxed_in": "r²SCAN", "starting_structure": "a calculated one from the Alexandria database"}, "values": {"filled_shells": {"Ti 3d": {"electrons_per_atom": 2.9, "centre_eV": -1.32, "lower_mark_eV": -3.3, "upper_mark_eV": -0.3}, "In 5s": {"electrons_per_atom": 1.2, "centre_eV": -6.37, "lower_mark_eV": -6.8, "upper_mark_eV": -3.9}, "In 5p": {"electrons_per_atom": 2.9, "centre_eV": -2.29, "lower_mark_eV": -4.2, "upper_mark_eV": -0.9}, "Sn 5s": {"electrons_per_atom": 1.4, "centre_eV": -8.29, "lower_mark_eV": -8.9, "upper_mark_eV": -5.9}, "Sn 5p": {"electrons_per_atom": 3.4, "centre_eV": -3.03, "lower_mark_eV": -4.5, "upper_mark_eV": -1.4}}, "states_at_the_fermi_level_per_eV_per_atom": 0.6, "mean_states_per_eV_per_atom_in_ranges_from_the_fermi_level": {"−1.5 to 0 eV": 1.06, "−0.3 to 0 eV": 0.97, "0 to 0.3 eV": 0.7, "0 to 1.5 eV": 1.02}, "shares_at_the_fermi_level_percent": {"Ti 3d": 86, "Sn 5p": 3, "In 5p": 2, "the rest": 9}, "states_at_the_fermi_level_per_eV_per_atom_of_its_element": {"Ti 3d": 0.69, "In 5s": 0.01, "In 5p": 0.16, "Sn 5s": 0.008, "Sn 5p": 0.11}}, "ground_state": {"method": "r²SCAN", "program": "our DFT code", "energy_above_hull_meV_per_atom": 3, "magnetic_order": "ferromagnetic"}, "notes_on_the_results": {"notes": ["Within 1.5 eV of the Fermi level the density of states, per eV and atom and averaged over about 0.1 eV, is highest (1.50) at +1.00 eV. Within 1.5 eV of the Fermi level it is lowest (0.60) at the Fermi level."]}, "run_times": {"this_property": ["Our DFT code, r²SCAN single point with density of states (16 atoms, 196 k-points, 1,183-point k-mesh for the density of states, spin-polarised): 12 min on 16 vCPUs (AMD EPYC)."]}}